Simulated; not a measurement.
{"formula": "Ba3Ga2Sb4", "space_group": "C2/m", "property": "surface energy and work function", "of": {"face": "(1 0 0)", "termination": "Sb, with Ga at 0.76 Å beneath it as cut"}, "method": {"name": "r²SCAN+rVV10 on a slab", "program": "dft", "known_error": "In our r²SCAN tests, work functions were 0.2 eV too low on average and up to 0.7 (37 faces of 16 crystals), and five elements' mean surface energies within 21% of measurement; compounds' are untested."}, "notes": ["The surface stress is rough: in our test on one face of a metal, it went from 0.8 to 1.9 N/m with the mesh and the thickness.", "The cut breaks 10.5 Ba–Sb (3.61 Å) and 5.3 Ga–Sb (2.79 Å) bonds per nm², for the two new faces together.", "The slab is bare and stoichiometric. A learned potential (PET-OMat) chose its cut and starting positions, from which r²SCAN+rVV10 relaxed it. A reconstruction may have been missed, and no other thickness was tried.", "The values leave out spin–orbit coupling."], "structure": {"cell": {"a": 17.307, "b": 4.67, "c": 8.13, "beta": 109.77}, "sites": [["Ba", "2a", 0, 0, 0], ["Ba", "4i", 0.1347, 0, 0.5574], ["Ga", "4i", 0.333, 0, 0.0226], ["Sb", "4i", 0.2137, 0, 0.1832], ["Sb", "4i", 0.4773, 0, 0.2921]], "relaxed_in": "r²SCAN+rVV10", "starting_structure": "a calculated one from the Open Quantum Materials Database", "slab": {"atoms": 18, "thickness_A": 16.3, "surface_cell": {"a": 4.67, "b": 8.13, "gamma": 90.0}}}, "values": {"surface_energy_J_per_m2": 0.63, "work_function_eV": 4.26, "tensile_surface_stress_averaged_over_directions_N_per_m": 0.5, "outer_atoms_move_out_from_slab_middle_A": {"Sb": 0.11}}, "ground_state": {"method": "r²SCAN+rVV10", "program": "dft", "energy_above_hull_meV_per_atom": 51, "magnetic_order": "none"}, "run_times": {"this_property": ["The learned potential PET-OMat, first guess at the structure, which DFT may not use (9 atoms): 9 s on 4 vCPUs (AMD EPYC).", "The learned potential PET-OMat, screening and relaxations of candidate slabs, 3 runs (at most 112 atoms): from 38 s (1 face) to 5.4 min (15 faces) on 16 vCPUs (AMD EPYC), summing to 6.7 min.", "r²SCAN+rVV10 relaxation in a fixed cell, 3 runs (cell with vacuum): from 36 s (18 atoms, 40 k-points, 4 steps) to 3.2 min (45 atoms, 15 k-points, 8 steps) on 16 vCPUs (Intel Xeon), summing to 6.0 min.", "r²SCAN+rVV10 single point, 6 runs: from 28 s (9 atoms, 784 k-points) to 85 s (45 atoms, 28 k-points, cell with vacuum) on 16 vCPUs (Intel Xeon), summing to 6.1 min.", "Together these used 5.0 vCPU-hours.", "These runs were for 3 cuts of its faces together."]}}